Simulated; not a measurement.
{"material": "amorphous SiO₂/largely crystalline HfO₂ with an oxide layer of 50% Ce and 50% Ga", "family": "dipole layers between amorphous silica and largely crystalline hafnia", "design": {"dopant": "Ce", "codopant": "Ga", "share": 50}, "added_cations_1e14_per_cm2": {"Ce": 3.63, "Ga": 3.63}, "method": "Learned potentials made this structure. NEP89 quenched the two films, and PET-MAD relaxed them, and then, with every mass set to 25 u, melted the middle of the stack at 5000 K, held it at 3200 K for 4.5 ps, cooled it to 1400 K in 9 ps and then to 100 K, and relaxed it. r²SCAN at 500 eV (PAW, Γ point, dipole correction) then relaxed it for up to 12 steps, towards 0.12 eV/Å. Atoms tagged 0 stayed where the potentials put them, and those tagged 2 moved as one body. The undoped stacks' and crystalline oxides' values were calculated beforehand in the DFT code, with the same PAW files. A threshold shift is the vacuum step of a blank, which is the same stack with a layer of HfO₂, less this stack's.", "check_against_measurements": "This method missed its check: for six elements, differences between mean shifts were 0.32 V off, where 0.25 was allowed and predicting no change gives 0.44. That supports a large change's direction, and not its size. The other quantities are unchecked. No measured shift was compared for Ce. No measured shift was compared for Ga.", "limits": "There is no silicon channel, gate metal or fixed charge, and the layer was put at the interface by hand. The potentials have no explicit long-range electrostatics. PET-MAD's energies favour large dipoles more than r²SCAN's do, so it probably exaggerates differences between layers. The slab's free faces can set its gap. The melt's height is fixed by an assumed volume for each oxide, which the added thickness mostly repeats.", "note": "This is one small glass. Its step scatters from glass to glass by 0.6 to 1.2 V, depending on the layer, so only the mean of many is a prediction. A state's shares are as the DFT code divides it among the atoms, and another division would give other shares.", "zero_of_the_shifts": "The blank only adds HfO₂ to HfO₂, which should shift nothing, yet its vacuum step lies 0.26 ± 0.05 V from that of the stack with no layer, for an unknown cause. So the zero of these shifts is unsure by about that much, and those from the blank were mostly more negative than the measured ones. This layer's mean shift is negative from the blank and positive from the stack with no layer, so the calculation doesn't show which way it moves a threshold.", "threshold_shift_of_all_cells_V": {"mean": -0.253, "standard_error": 0.059, "cells": 126, "mean_from_the_stack_with_no_layer": 0.024}, "r2SCAN": {"vacuum_step_hafnia_less_silica_eV": -0.062, "slab_gap_eV": 1.059, "highest_filled_state_shares": {"Si": 0.0, "O": 0.95, "Hf": 0.05, "Ce": 0.0, "Ga": 0.0}, "lowest_empty_state_shares": {"Si": 0.0, "O": 0.03, "Hf": 0.0, "Ce": 0.97, "Ga": 0.0}, "threshold_shift_V": -1.538, "largest_force_left_eV_per_angstrom": 0.082, "dopants": {"Ce": {"effective_coordination_number": 3.66, "oxygen_bond_angstrom": 2.122, "share_of_its_oxygens_on_Si": 0.29, "share_of_its_oxygens_on_Hf": 0.47}, "Ga": {"effective_coordination_number": 3.84, "oxygen_bond_angstrom": 1.835, "share_of_its_oxygens_on_Si": 0.44, "share_of_its_oxygens_on_Hf": 0.31}}, "Si_O_Si_bridges": 42, "oxygens_on_one_Si": 12, "O_O_bonds": 0}, "structure_from_the_learned_potentials": {"cell_angstrom": [10.5, 10.5, 29.0], "elements": "Si Si Si Si O Si O O O O O O O O Si O Si O O O O Si Si O Si O Si Si O Si O Si O O Si O O Si Si O Si O O O Si O Si O O O O O O O O Si O O O Si O O O O O O Si O O O Si O O O O Hf Hf Hf O O Hf O Hf O Hf O O Hf O O Hf Hf O O Hf Hf O O Hf Hf O O O O Hf O O Hf O Hf O O Hf O O O O O O O Hf O O O O Hf Hf O O O O O Hf Hf O O O O O O O O Hf Hf O O O O O Ce O O Ga Ga O O Ce O Ga O O Ce O Ga O Ce", "tags": "1011010101001010100110011001000000101001000111001101111100101101010111101222222221111221111221211111112211122121212122121112112122111222121222221111111111111111111111", "positions_angstrom": [[5.531, 1.127, 11.123], [0.029, 0.477, 6.21], [1.701, 9.902, 10.613], [2.027, 2.246, 9.929], [0.359, 4.674, 5.571], [9.634, 2.721, 10.914], [9.82, 3.483, 7.593], [6.985, 0.742, 11.75], [0.684, 6.24, 7.781], [8.591, 0.954, 13.846], [0.181, 1.954, 5.559], [3.672, 9.9, 7.863], [0.691, 5.731, 10.404], [10.15, 7.222, 5.582], [4.652, 3.686, 9.539], [7.643, 7.976, 5.66], [10.286, 6.33, 9.175], [6.54, 6.491, 7.458], [8.519, 3.264, 5.29], [5.265, 10.442, 9.981], [3.18, 8.581, 14.047], [5.299, 6.483, 8.47], [2.772, 0.63, 7.261], [2.674, 6.385, 15.044], [8.471, 0.452, 12.314], [7.267, 3.893, 7.513], [9.726, 9.904, 8.731], [1.02, 6.142, 11.963], [4.418, 3.445, 7.962], [9.18, 8.419, 6.087], [9.658, 9.838, 5.411], [4.358, 3.107, 6.391], [4.987, 6.878, 5.379], [2.139, 1.494, 8.489], [2.847, 5.162, 16.288], [1.559, 10.446, 6.419], [3.025, 9.041, 10.243], [0.732, 6.16, 6.151], [6.57, 6.749, 5.87], [5.238, 7.986, 9.161], [3.713, 6.039, 6.042], [9.44, 8.628, 7.706], [3.912, 6.239, 7.646], [5.577, 2.574, 10.307], [4.282, 9.365, 9.282], [2.408, 6.966, 12.167], [8.556, 4.02, 8.468], [9.779, 0.637, 7.655], [4.476, 1.055, 12.313], [8.859, 9.332, 12.212], [2.232, 6.563, 5.649], [0.587, 2.896, 10.206], [5.297, 5.234, 9.567], [9.73, 7.652, 9.918], [8.498, 3.174, 9.835], [10.305, 8.759, 12.837], [7.074, 5.351, 5.22], [8.817, 5.601, 8.79], [9.533, 1.152, 11.306], [9.993, 3.36, 5.982], [9.431, 3.494, 12.308], [2.176, 0.939, 10.921], [3.708, 4.437, 5.694], [0.677, 9.824, 9.401], [3.584, 1.677, 6.302], [4.049, 4.161, 15.917], [7.146, 3.866, 5.888], [3.154, 3.395, 10.154], [3.947, 2.738, 19.624], [8.384, 9.994, 9.597], [3.291, 7.017, 13.527], [5.812, 2.971, 5.658], [2.519, 0.469, 18.18], [0.788, 6.617, 23.728], [7.792, 6.616, 23.72], [4.291, 10.498, 22.25], [6.04, 2.662, 23.35], [7.791, 10.499, 22.252], [6.041, 4.133, 21.958], [9.543, 6.661, 21.765], [9.54, 2.662, 23.357], [7.078, 7.056, 11.877], [4.12, 9.501, 18.586], [6.24, 1.961, 15.21], [0.844, 9.665, 18.206], [6.042, 6.66, 21.765], [9.541, 4.133, 21.966], [4.8, 2.371, 16.414], [2.222, 8.475, 19.01], [2.942, 6.133, 17.583], [8.11, 9.305, 18.551], [7.791, 5.247, 22.247], [7.787, 3.81, 23.778], [5.831, 3.175, 17.966], [0.791, 5.249, 22.253], [7.506, 4.304, 18.257], [6.195, 8.826, 18.14], [7.876, 7.811, 19.878], [10.372, 3.304, 16.871], [2.274, 1.742, 19.671], [1.2, 9.015, 16.419], [9.563, 0.258, 18.253], [2.537, 1.413, 21.768], [2.54, 9.386, 21.966], [9.408, 1.552, 19.729], [0.754, 0.296, 20.19], [0.524, 2.628, 18.923], [0.789, 10.5, 22.253], [6.042, 1.41, 21.767], [6.096, 6.86, 19.599], [2.537, 6.664, 21.769], [8.297, 3.216, 16.71], [4.291, 5.248, 22.249], [4.386, 5.492, 20.145], [4.292, 6.614, 23.723], [1.452, 2.007, 13.53], [9.54, 9.384, 21.961], [4.292, 3.807, 23.776], [4.36, 0.253, 20.172], [6.042, 9.382, 21.961], [5.705, 1.813, 19.543], [7.763, 0.146, 20.064], [7.77, 5.34, 20.126], [0.79, 1.367, 23.728], [1.547, 4.245, 16.441], [9.532, 6.436, 19.565], [2.54, 2.661, 23.353], [9.911, 8.153, 18.523], [7.789, 9.058, 23.778], [0.788, 9.059, 23.779], [0.894, 5.782, 20.084], [10.424, 9.408, 14.273], [2.787, 6.57, 19.576], [2.539, 7.912, 23.354], [4.291, 9.056, 23.777], [0.791, 3.81, 23.78], [9.484, 5.009, 18.115], [7.791, 1.367, 23.727], [5.29, 0.729, 17.778], [4.29, 1.365, 23.722], [2.541, 4.134, 21.964], [9.54, 1.413, 21.771], [6.041, 7.91, 23.35], [9.54, 7.911, 23.351], [10.37, 7.157, 12.612], [10.489, 1.441, 16.13], [9.924, 3.887, 14.923], [8.126, 9.83, 16.366], [6.472, 5.935, 17.917], [2.771, 0.511, 13.612], [3.793, 0.88, 15.358], [4.125, 8.782, 16.656], [9.518, 0.114, 15.352], [6.41, 6.682, 13.589], [1.347, 4.858, 12.828], [4.413, 7.939, 19.795], [7.848, 3.304, 14.522], [4.67, 6.326, 13.268], [2.634, 8.172, 15.847], [6.426, 8.273, 14.517], [7.742, 2.677, 19.586], [6.001, 9.72, 15.824], [1.072, 9.434, 12.011], [0.433, 3.497, 13.48], [7.136, 5.149, 14.228], [7.68, 8.13, 10.371]]}, "structure_after_r2SCAN": {"cell_angstrom": [10.5, 10.5, 29.0], "elements": "Si Si Si Si O Si O O O O O O O O Si O Si O O O O Si Si O Si O Si Si O Si O Si O O Si O O Si Si O Si O O O Si O Si O O O O O O O O Si O O O Si O O O O O O Si O O O Si O O O O Hf Hf Hf O O Hf O Hf O Hf O O Hf O O Hf Hf O O Hf Hf O O Hf Hf O O O O Hf O O Hf O Hf O O Hf O O O O O O O Hf O O O O Hf Hf O O O O O Hf Hf O O O O O O O O Hf Hf O O O O O Ce O O Ga Ga O O Ce O Ga O O Ce O Ga O Ce", "tags": "1011010101001010100110011001000000101001000111001101111100101101010111101222222221111221111221211111112211122121212122121112112122111222121222221111111111111111111111", "positions_angstrom": [[5.554, 1.126, 11.112], [0.029, 0.477, 6.21], [1.713, 9.933, 10.613], [2.039, 2.26, 9.924], [0.359, 4.674, 5.571], [9.658, 2.745, 10.902], [9.82, 3.483, 7.593], [7.019, 0.744, 11.727], [0.684, 6.24, 7.781], [8.636, 0.99, 13.828], [0.181, 1.954, 5.559], [3.672, 9.9, 7.863], [0.723, 5.778, 10.384], [10.15, 7.222, 5.582], [4.661, 3.689, 9.538], [7.643, 7.976, 5.66], [10.284, 6.339, 9.172], [6.54, 6.491, 7.458], [8.519, 3.264, 5.29], [5.293, 10.44, 9.968], [3.288, 8.661, 13.973], [5.299, 6.483, 8.47], [2.772, 0.63, 7.261], [2.855, 6.447, 14.962], [8.504, 0.48, 12.306], [7.267, 3.893, 7.513], [9.726, 9.904, 8.731], [1.081, 6.193, 11.937], [4.418, 3.445, 7.962], [9.18, 8.419, 6.087], [9.658, 9.838, 5.411], [4.358, 3.107, 6.391], [4.987, 6.878, 5.379], [2.139, 1.494, 8.489], [3.04, 5.238, 16.208], [1.559, 10.446, 6.419], [3.034, 9.066, 10.243], [0.732, 6.16, 6.151], [6.57, 6.749, 5.87], [5.232, 7.992, 9.15], [3.713, 6.039, 6.042], [9.44, 8.628, 7.706], [3.912, 6.239, 7.646], [5.588, 2.572, 10.295], [4.291, 9.375, 9.284], [2.461, 7.032, 12.113], [8.556, 4.02, 8.468], [9.779, 0.637, 7.655], [4.509, 1.044, 12.303], [8.895, 9.362, 12.21], [2.232, 6.563, 5.649], [0.598, 2.919, 10.171], [5.309, 5.236, 9.562], [9.725, 7.673, 9.891], [8.502, 3.182, 9.836], [10.342, 8.786, 12.838], [7.074, 5.351, 5.22], [8.817, 5.601, 8.79], [9.558, 1.177, 11.292], [9.993, 3.36, 5.982], [9.475, 3.54, 12.284], [2.197, 0.961, 10.911], [3.708, 4.437, 5.694], [0.675, 9.836, 9.408], [3.584, 1.677, 6.302], [4.261, 4.248, 15.877], [7.146, 3.866, 5.888], [3.162, 3.413, 10.144], [4.178, 2.749, 19.543], [8.38, 10.014, 9.59], [3.392, 7.106, 13.439], [5.812, 2.971, 5.658], [2.765, 0.522, 18.134], [1.052, 6.632, 23.66], [8.056, 6.631, 23.653], [4.556, 10.512, 22.183], [6.305, 2.677, 23.283], [8.055, 10.514, 22.184], [6.305, 4.148, 21.89], [9.807, 6.676, 21.698], [9.804, 2.676, 23.29], [7.234, 7.009, 11.859], [4.363, 9.543, 18.525], [6.383, 2.022, 15.205], [1.097, 9.696, 18.161], [6.306, 6.675, 21.697], [9.806, 4.148, 21.899], [4.956, 2.443, 16.414], [2.488, 8.509, 18.928], [3.13, 6.225, 17.488], [8.366, 9.324, 18.489], [8.056, 5.262, 22.18], [8.051, 3.824, 23.71], [6.055, 3.214, 17.924], [1.055, 5.264, 22.186], [7.725, 4.338, 18.224], [6.441, 8.919, 18.046], [8.126, 7.824, 19.788], [10.564, 3.403, 16.811], [2.494, 1.789, 19.614], [1.468, 9.177, 16.326], [9.819, 0.284, 18.161], [2.802, 1.428, 21.7], [2.804, 9.4, 21.899], [9.648, 1.563, 19.662], [0.997, 0.328, 20.11], [0.736, 2.663, 18.831], [1.053, 10.514, 22.186], [6.307, 1.425, 21.7], [6.332, 6.873, 19.555], [2.801, 6.679, 21.702], [8.478, 3.26, 16.65], [4.555, 5.263, 22.182], [4.634, 5.52, 20.06], [4.557, 6.629, 23.656], [1.466, 2.04, 13.418], [9.804, 9.399, 21.894], [4.556, 3.822, 23.708], [4.646, 0.27, 20.105], [6.306, 9.397, 21.893], [5.947, 1.834, 19.491], [8.043, 0.152, 19.997], [8.028, 5.356, 20.059], [1.054, 1.382, 23.661], [1.749, 4.306, 16.332], [9.79, 6.466, 19.501], [2.805, 2.676, 23.286], [10.187, 8.176, 18.46], [8.054, 9.073, 23.711], [1.052, 9.074, 23.711], [1.149, 5.811, 20.007], [10.471, 9.412, 14.276], [3.034, 6.611, 19.526], [2.804, 7.927, 23.287], [4.556, 9.071, 23.71], [1.055, 3.825, 23.713], [9.714, 5.042, 18.036], [8.055, 1.382, 23.66], [5.486, 0.777, 17.696], [4.554, 1.38, 23.655], [2.805, 4.149, 21.897], [9.804, 1.428, 21.704], [6.305, 7.925, 23.283], [9.804, 7.926, 23.284], [10.422, 7.188, 12.597], [10.638, 1.564, 15.993], [10.052, 4.045, 14.883], [8.332, 9.86, 16.33], [6.689, 5.962, 17.86], [2.809, 0.573, 13.666], [3.875, 1.023, 15.332], [4.366, 8.842, 16.567], [9.665, 0.202, 15.324], [6.506, 6.75, 13.585], [1.437, 4.902, 12.773], [4.672, 7.972, 19.72], [7.983, 3.388, 14.516], [4.786, 6.474, 13.102], [2.857, 8.218, 15.814], [6.587, 8.387, 14.397], [7.985, 2.684, 19.515], [6.227, 9.806, 15.8], [1.089, 9.47, 12.009], [0.505, 3.561, 13.435], [7.194, 5.227, 14.253], [7.703, 8.164, 10.401]]}, "run_times": ["melt and quench of 2 cells with the learned potential PET-MAD, 64 runs (166 atoms): 2,570 to 5,156 s each on 4 vCPUs (AMD EPYC, Intel Xeon).", "r²SCAN relaxation, 128 runs (166 atoms): 388 to 4,850 s each on 16 vCPUs (AMD EPYC, Intel Xeon).", "HSE06 single point, 4 runs (166 atoms): 879 to 1,239 s each on 16 vCPUs (AMD EPYC, Intel Xeon)."]}